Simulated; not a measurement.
{"formula": "Cs2H2P2O7", "space_group": "C2/c", "property": "effective masses", "method": {"name": "r²SCAN without spin–orbit coupling or phonons, as the bare bands' conductivity masses, averaged over each edge's carriers at 300 K", "program": "The DFT code and BoltzTraP2 26.3.1", "known_error": "We have no test on bands as narrow as its holes', whose masses depend strongly on the functional, and whose real carriers often hop as small polarons, while in our tests the electrons' masses of 12 semiconductors were 8% off HSE06's."}, "notes": ["A carrier's mass is the harmonic mean over directions.", "The distance to the next band is the least at one k-point, among the states within 0.1 eV of the edge.", "Values are capped at 50 mₑ. A heavier mass is only rough, and the interpolation's noise can make it far too light.", "The remaining notes are on the crystal's structure and ground state.", "The gap in r²SCAN is typically 20 to 30% too narrow, by our tests."], "values": {"electron_mass_mₑ": 0.48, "electron_masses_by_direction_mₑ": {"along b": 0.47, "at 8° from the normal to the ab plane": 0.48, "at 8° from a": 0.49}, "electron_density_of_states_mass_mₑ": 0.47, "effective_density_of_conduction_states_at_300_K_per_cm3": 8.2e+18, "conduction_bottom_at": "Γ", "distance_to_the_next_conduction_band_eV": 1.08, "hole_mass_mₑ": 13, "hole_masses_by_direction_mₑ": {"along [10−1]": 5.1, "along b": 36, "at 21° from [101]": "over 50"}, "hole_density_of_states_mass_mₑ": 14, "effective_density_of_valence_states_at_300_K_per_cm3": 1.3e+21, "valence_top_at": "Γ", "distance_to_the_next_valence_band_eV": 0.0}, "structure": {"cell": {"a": 8.013, "b": 9.005, "c": 11.486, "beta": 90.51}, "sites": [["Cs", "8f", 0.0052, 0.228, 0.0217], ["H", "8f", 0.1919, 0.1986, 0.7382], ["P", "8f", 0.184, 0.4858, 0.7376], ["O", "4e", 0, 0.439, 0.25], ["O", "8f", 0.1872, 0.3426, 0.8054], ["O", "8f", 0.2054, 0.1012, 0.6933], ["O", "8f", 0.2243, 0.4809, 0.611]], "relaxed_in": "r²SCAN", "starting_structure": "a measured one from the Crystallography Open Database"}, "ground_state": {"method": "r²SCAN", "program": "dft", "energy_above_hull_meV_per_atom": 0, "magnetic_order": "none"}, "notes_on_the_results": {"notes": ["Holes, whose edge lies at Γ: 5.11 mₑ along [10−1], 35.7 along b and 120 at 21° from [101], with a harmonic mean of 12.9. Their density-of-states mass, with all bands and valleys, is 13.8 mₑ. At the edge's own wavevector, the next band lies 0.12 eV lower. Among the states within 0.1 eV of the edge, that vertical distance falls to zero."]}, "run_times": {"this_property": ["r²SCAN single point with band energies, 5 runs (26 atoms, 24 k-points): from 13 s (bands at 44 k-points) to 38 s (bands at 320 k-points) on 16 vCPUs (AMD EPYC), summing to 2.5 min.", "BoltzTraP2, band interpolation and Boltzmann transport (26 atoms, 7 bands, 513 irreducible k-points): 3 s on 4 vCPUs (AMD EPYC).", "Together these used 40 vCPU-minutes."]}}